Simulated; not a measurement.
{"formula": "SnS2", "space_group": "P-3m1", "property": "relaxed structure and ground state", "method": {"name": "RPBE", "program": "dft", "in_general": "The crystal is relaxed with density functional theory in a plane-wave PAW code, using RPBE, a GGA functional, with spin. DFT starts from a learned potential's guess (PET-MAD or PET-OMat) where that lies near the starting structure, and from the starting structure too where the guess goes far. A few collinear magnetic orders are tried wherever a moment survives, and the relaxation keeps the starting symmetry unless such an order lowers it. All this is at 0 K, for perfectly ordered crystals, without zero-point energy, spin–orbit coupling, a Hubbard U or long-range dispersion forces."}, "caution": "Some of these results are doubtful; see the notes after them.", "structure": {"cell": {"a": 3.739, "c": 7.831}, "sites": [["Sn", "1a", 0, 0, 0], ["S", "2d", "1/3", "2/3", 0.189]], "relaxed_in": "RPBE", "starting_structure": "a measured one from the Crystallography Open Database", "before_relaxation": {"space_group": "P-3m1", "cell": {"a": 3.646, "c": 5.893}, "sites": [["Sn", "1a", 0, 0, 0], ["S", "2d", "1/3", "2/3", 0.2473]]}}, "values": {"volume_Å3_per_atom": 31.6, "density_g_per_cm3": 3.2, "formation_energy_eV_per_atom": -0.337, "band_gap_eV": 1.62, "least_direct_gap_eV": 1.83, "magnetic_order": "none"}, "measured": ["Measured at 294 K: a = 3.646 Å and c = 5.893 Å (Dalton transactions, 2016; COD 7038079). The relaxed volume is 39.8% larger. In the measured cell, the relaxed fractional coordinates put every atom within 0.35 Å of its measured place."], "notes_on_the_results": {"notes": ["Relaxed SnS₂: space group P-3m1, 3 atoms in the primitive cell, 31.60 Å³ per atom, 3.20 g/cm³", "Neighbours: Sn has 6 S at 2.62 Å [SnS₆ octahedron]. S has 3 Sn at 2.62 Å. The shortest Sn–Sn distance is 3.74 Å.", "The strongest bonds, judged by their lengths, form layers, and the shortest contact between those is S–S at 5.33 Å.", "DFT ends in this structure from a learned potential's guess, which lay near the starting structure.", "Formation energy: −0.337 eV per atom, from grey Sn (space group Fd-3m) and orthorhombic S₈ (space group Fddd).", "Magnetism: no moments survive from a start with parallel spins.", "Band gap (RPBE): 1.62 eV, indirect, from a point near k = (0.16, 0, 0.1) to L. The least direct gap is 1.83 eV, at L. Here k is in the reciprocal axes of the conventional cell."], "on_the_method": {"caveats": ["Its layers, chains or molecules are all but unbound in this functional, so its volume probably depends on where the relaxation stopped."]}}, "run_times": {"this_calculation": ["The learned potential PET-MAD, first guess at the structure, which DFT may not use (3 atoms): 9 s on 4 vCPUs (Intel Xeon).", "RPBE single point (3 atoms, 144 k-points, spin-polarised): 2 s on 4 vCPUs (Intel Xeon).", "RPBE relaxation, 3 runs (3 atoms): from 6 s (108 k-points, 2 steps) to 25 s (500 k-points, 4 steps) on 4 vCPUs (Intel Xeon), summing to 43 s.", "RPBE single point with band energies, 2 runs (3 atoms, 108 k-points): 1 s (bands at 71 k-points) and 1 s (bands at 16 k-points) on 4 vCPUs (Intel Xeon).", "Together these used 3.7 vCPU-minutes."]}}